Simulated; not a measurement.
{"formula": "TiVAg", "space_group": "I4/mmm", "property": "optical response and colour of a metal", "method": {"name": "r²SCAN", "program": "dft", "known_error": "In our tests on 21 metals, its reflectance near 633 nm missed the measured one by 4 percentage points in the median, but by 19 to 28 in copper, TiN and AuAl₂, and in an earlier test by 38 in VN."}, "notes": ["The spectrum is that of independent particles, without local fields or spin–orbit coupling. The free electrons' damping isn't calculated, but taken as 0.1 eV. The transitions between bands are smeared by 0.1 eV, and their lifetimes, which would smooth peaks and dips, are left out.", "A reflectance is a flat surface's at normal incidence, and the colour is that of its mirror reflection in daylight. They and ε are means over polarisations. The film is free-standing and has that mean ε, and the sunlight is AM1.5G. The sphere is far smaller than the wavelength, and a value for a range is a mean over photon energy.", "r²SCAN puts the filled d bands of Ag too high, so any transitions from them begin too low, in a true metal by some tenths of an eV.", "The lowest plasmon is taken as the first energy at which ε₁ rises through zero with an ε₂ under 2, or under 5 if that zero is sharp. The strongest peak of energy loss can lie far higher. Over 8 eV ε₁ often grazes zero, so the plasmon can be many eV wide, and another zero could have counted. Its energy hasn't been tested against measurement."], "values": {"unscreened_plasma_energy_of_free_electrons_eV": 3.8, "least_unscreened_plasma_energy_over_polarisations_eV": 3.39, "polarisation_of_plasmon_and_onset": "across c", "lowest_plasmon_eV": 10.56, "interband_onset_eV": null, "reflectance_percent": {"450 nm": 60, "550 nm": 61, "633 nm": 59, "650 nm": 60}, "permittivity_at_633_nm": {"ε1": -1.8, "ε2": 23}, "interband_ε2": {"0.5 eV": 76, "0.75 eV": 57, "1 eV": 38, "1.25 eV": 31, "1.5 eV": 31, "2 eV": 23, "3 eV": 15, "5 eV": 6.8}, "plasmonic_quality_−ε1/ε2_at_633_nm": 0.08, "colour_CIELAB": {"L*": 82, "a*": -2, "b*": 0, "C*": 2}, "sunlight_absorbed_by_an_opaque_piece_percent": 38, "daylight_through_a_10_nm_film_percent": 17, "width_of_hyperbolic_range_eV": 0.0, "absorption_of_a_small_sphere_in_water_um2_per_um3": {"400 to 700 nm": 13, "700 to 1350 nm": 4.2}, "mean_interband_ε2_from_800_to_2500_nm": 44}, "structure": {"cell": {"a": 2.969, "c": 22.757}, "sites": [["Ti", "4e", 0, 0, 0.1471], ["V", "4e", 0, 0, 0.2807], ["Ag", "4e", 0, 0, 0.4404]], "relaxed_in": "r²SCAN", "starting_structure": "a calculated one from the Alexandria database"}, "ground_state": {"method": "r²SCAN", "program": "dft", "energy_above_hull_meV_per_atom": 111, "magnetic_order": "none"}, "notes_on_the_results": {"notes": ["The free electrons' plasma energy is 3.80 eV (4.0 across c and 3.4 along c). The plasmon is given for light polarised across c, where the crystal conducts best. That polarisation's ε₁ first rises through zero at 1.11 eV, but with an ε₂ of 22 that is too damped to count as a plasmon. The lowest zero that is sharp, or has little loss, is the plasmon at 10.56 eV.", "Up to 8 eV, the mean ε₂ of the transitions between bands has a local peak of 74 at 0.6 eV. For light polarised across c, the ε₂ of the transitions between bands is already over 1 at 0.3 eV, the lowest energy that is looked at, so no onset is given. A clear window, in which it stays under 1 just above the plasmon, is looked for only where the plasmon lies under 5 eV.", "At 633 nm, by axis, ε is 2.9 + 24i across c and −11 + 23i along c. Depending on the polarisation, it reflects 55% across c and 66% along c, a contrast of 12 points by the unrounded values.", "The absorption of a small sphere of it in water has no strong, clear peak between 0.5 and 5 eV, but rises to 78 μm² per μm³ by 5 eV. The sphere's plasmon needs ε₁ near −3.5 and a small ε₂.", "From 0.39 eV to 1.02 eV, ε₁ is negative for one polarisation and positive for another, and that is the widest of several such stretches. But to count as hyperbolic it has to be larger in size than ε₂ in both, and no such range is 0.05 eV wide. Within that stretch it comes nearest at 0.65 eV, where ε is −25 + 71i across c and 25 + 74i along c."]}, "run_times": {"this_property": ["r²SCAN single point with independent-particle optics (6 atoms, 675 k-points, 96 bands, k·p interpolation between the k-points): 43 s on 4 vCPUs (AMD EPYC)."]}}